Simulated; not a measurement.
{"fragment": "NH2", "formula": "H2N", "covered_by": "(Cp)*, 3 in the cell, or 1.7 a nm²", "abbreviations": {"Cp": "cyclopentadienyl, C5H5"}, "face": "Rh(211)", "about": "Part of a network of reactions for the thermal atomic layer deposition of Rh on itself. The slab was cut from the crystal at rev-vdW-DF2's lattice (a = 3.811 Å), and is 8.4 Å thick, with its lowest 50% of atoms held. It has (111) terraces three atoms wide, between (100) steps. In rev-vdW-DF2's tests of this slab with Cl, CO and an adatom, a finer k-mesh than the energies' moved an energy of adsorption by up to 0.02 eV (1.3%), a wider cell (where the site was the same) by 0.006 eV (0.4%), and more held layers by 0.03 eV (1.7%), where the percentages are of those energies' mean size. The clean slab has no moment in rev-vdW-DF2, but r²SCAN+rVV10 has a magnetic state that is 2 meV an atom lower, which isn't used.", "method": "Plane-wave PAW DFT in our DFT code. rev-vdW-DF2 made the structures and vibrations, from starts that learned potentials proposed, and r²SCAN+rVV10, optB88-vdW and RPBE are single points on those structures. optB88-vdW is close kin to rev-vdW-DF2, so their agreement shows little. RPBE has no dispersion, so it binds large fragments too weakly, to the slab and to each other. A star marks what is adsorbed. Energies are electronic, with no zero-point energy unless they say so. PET-MAD ran with D3 dispersion. The slab is Rh120, with its lowest 60 atoms held, in a cell of 1.78 nm² by 25 Å, with a dipole correction. Its k-mesh is 2×2 shifted for structures and 2×2 shifted for energies, which are extrapolated from a Gaussian smearing of 0.2 eV. Each energy had a search for lower electronic states. rev-vdW-DF2's also tested for a magnet, and the other methods have spin only where it found one. In a bond or a structure the slab's atoms are marked (s) and the layer's (l), and z is from the slab's highest atom under the layer alone. Atoms count as bonded within 1.22 times the sum of their covalent radii plus 0.1 Å, and hollows of different stacking aren't told apart. Wavenumbers are with the slab held still, so by the reduced mass the stretch of a bond to one of its atoms is too low, by up to about half where that atom is much the lighter. The layer is held still too, so the stretch of a heavy atom's bond to one of its light atoms can be several times too low. The layer's copies are spectators, and whatever the equation names is added to them. Every structure has that same count, which stay whole on the slab but are arranged anew, and its energy is taken against the layer alone, as its own search arranged it, which needn't be the lowest way. What is added can squeeze the spectators into the rest of a small cell, which can cost more than on a wide face at this coverage. Only a metal atom that is added, bare or in a complex, may bond to spectators, and not if one of its ligands is their like. Any other bond to one counts as another species, and so as another step. Whether such a layer would form, or last at a process's temperature, isn't tested here.", "the_layer_alone_in_rev-vdW-DF2": {"copies_by_their_bonds": {"C to 1 Rh (×5)": 3}}, "known_errors": ["Against 9 binding energies of H, O and small molecules on Ru, Rh and Ir, derived from measurements, the mean absolute error was 0.33 eV (29% of the mean size) in rev-vdW-DF2, 0.49 (43%) in r²SCAN+rVV10, 0.33 (29%) in optB88-vdW and 0.29 (25%) in RPBE. In rev-vdW-DF2, all of them were too strong. RPBE's error is mostly that of NH₃ and two alkanes, which it binds too weakly or not at all. In rev-vdW-DF2, 7 differences between them of over 0.2 eV (0.61 on average) were 25% off, and 100% had the right sign. So rev-vdW-DF2 missed our pass mark (0.2 eV and 25%, with differences under 50% off and 85% right in sign). Trends between faces are barely tested. No measured case had a halogen, a precursor or a large ligand, or was on Mo or a compound.", "That check is of clean faces. Among spectators only two values were checked, water's binding among O on Ru and CO's barrier to burning among O on Rh (with 0.44 of a layer, against the measured 0.5), and the mean absolute error was 0.18 eV (20% of the mean size) in rev-vdW-DF2, 0.33 (37%) in r²SCAN+rVV10, 0.18 (21%) in optB88-vdW and 0.27 (30%) in RPBE. These are too few for a pass.", "A lower arrangement may exist. A fragment that is no step's reactant has seldom had such a start.", "Of 161 random states and tops on covered faces, a search twice as long from another seed found one lower by over 0.1 eV for 29 (18%), by 1.12 eV at most, and only a higher one for 25. It found one for 1 of the 2 that had none.", "In 14 random cases with no spin in the narrower cells, VASP's r²SCAN+rVV10 gave the saddles' heights over their two ends within 0.008 eV of this program's on average (1.0% of their mean size), and 0.04 eV at worst."], "search": "The learned potential PET-MAD relaxed 66 starts, and then 32 changes to the lowest. Some were set aside, as a spectator broke up (5 starts); it bonded to a spectator (3 starts). Another learned potential relaxed the lowest again. DFT relaxed 4 of the proposed structures.", "reaction": "NH3(g) → NH2* + 0.5 H2(g)", "its_energy_eV": {"covered": {"rev-vdW-DF2": -0.91, "r²SCAN+rVV10": -0.99, "optB88-vdW": -0.92, "RPBE": -0.43, "range": "0.56 eV, 69% of their mean size (0.08 eV without RPBE)", "signs": "agree"}, "clean": {"rev-vdW-DF2": -0.99, "r²SCAN+rVV10": -1.08, "optB88-vdW": -1.0, "RPBE": -0.52}}, "rise_from_the_clean_face_eV": {"rev-vdW-DF2": 0.09, "r²SCAN+rVV10": 0.08, "optB88-vdW": 0.08, "RPBE": 0.1, "range": "0.02 eV, of values near zero (0.01 eV without RPBE)", "signs": "agree"}, "in_rev-vdW-DF2": {"bonded": "N to 2 Rh", "bonded_on_the_clean_face": "N to 2 Rh", "bonds_to_the_slab_Å": {"N1–Rh(s)": [2.05, 2.06]}, "own_bonds_Å": {"N1–H2": 1.02, "N1–H3": 1.02}, "bader_charge_e": -0.27, "bader_charges_e": {"N1": -1.0, "H2": 0.36, "H3": 0.36}, "work_function_eV": {"the_layer_alone": 4.18, "with_it": 4.0}, "wavenumbers_cm-1": "79 339 474 614 672 700 1470 3351 3446", "to_the_nearest_spectators_Å": ["H3–H(l) 3.41", "N1–H(l) 3.86", "H3–H(l) 4.58"], "structure_Å": "N1 0.00 0.00 1.52; H2 -0.68 -0.16 2.27; H3 0.93 0.18 1.92; Rh(s) -0.04 -1.37 -0.01; Rh(s) -0.58 1.25 -0.01; H(l) 2.55 3.18 1.79; H(l) -2.57 2.82 2.08; H(l) 3.68 -3.47 1.62"}, "notes": ["Some of the clean face's values are from a cell of another width."], "run_times": ["a search for a fragment's layers with the learned potential PET-MAD (220 atoms): 8,551 s on 16 vCPUs (AMD EPYC).", "anneals by molecular dynamics, and relaxations with a learned potential, and not DFT (150 atoms): 144 s on one shared H100.", "relaxations with a learned potential, and not DFT, 2 runs (150 to 153 atoms): 2 to 4 s each on one shared H100.", "rev-vdW-DF2 relaxation of a slab in our DFT code, 9 runs (150 to 153 atoms): 331 to 1,028 s each on 16 vCPUs (AMD EPYC, Intel Xeon).", "rev-vdW-DF2 single point on a slab in our DFT code, with a search for lower electronic states, 4 runs (150 to 153 atoms): 117 to 976 s each on 16 vCPUs (AMD EPYC, Intel Xeon).", "a search for a fragment's poses with the learned potential PET-MAD (123 atoms): 302 s on 16 vCPUs (Intel Xeon).", "a search for a fragment's poses among spectators with the learned potential PET-MAD (153 atoms): 488 s on 16 vCPUs (AMD EPYC).", "r²SCAN+rVV10 single point on a slab in our DFT code, with a search for lower electronic states, 2 runs (150 to 153 atoms): 335 to 608 s each on 16 vCPUs (AMD EPYC).", "optB88-vdW single point on a slab in our DFT code, with a search for lower electronic states, 2 runs (150 to 153 atoms): 161 to 198 s each on 16 vCPUs (AMD EPYC, Intel Xeon).", "RPBE single point on a slab in our DFT code, with a search for lower electronic states, 2 runs (150 to 153 atoms): 78 to 83 s each on 16 vCPUs (AMD EPYC).", "rev-vdW-DF2 force constants of an adsorbate by finite differences in our DFT code (153 atoms): 2,046 s on 16 vCPUs (Intel Xeon)."]}